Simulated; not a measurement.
{"formula": "LaAlO3", "space_group": "R-3c", "property": "the elastic constants, and the bulk, shear and Young's moduli, in a hybrid", "method": {"name": "small strains in a hybrid, starting from the crystal as relaxed in PBE0", "program": "dft", "run_in": "PBE0", "as_run": ["The DFT code strained the relaxed crystal in PBE0. Its stresses are corrected for a coarse k-mesh by runs of r²SCAN."], "in_general": "The crystal is strained slightly along each independent direction, in the hybrid that relaxed it and its own magnetic order. Each cell's atoms are relaxed on a coarse k-mesh, and r²SCAN's change of stress on a fine one corrects for that, except in a magnetic or correlated insulator, or where a strain nearly closes r²SCAN's gap. The moduli are Hill's means at 0 K. The DFT code relaxes the crystal and each strained cell's atoms, and gives the stresses. Our own scripts combine them and fit the constants."}, "notes": ["The DFT code strained the relaxed crystal in PBE0. Its stresses are corrected for a coarse k-mesh by runs of r²SCAN."], "values": {"bulk_modulus_in_GPa": 201, "shear_modulus_in_GPa": 107, "Young's_modulus_in_GPa": 273}, "structure": {"cell": {"a": 5.36, "c": 13.072}, "sites": [["La", "6a", 0, 0, 0.25], ["Al", "6b", 0, 0, 0], ["O", "18e", 0.4655, 0, 0.25]], "relaxed_in": "PBE0", "starting_structure": "a measured one from the Crystallography Open Database"}, "notes_on_the_results": {"notes": ["Elastic constants in GPa (atoms relaxed under strains of about 1%, x along a and y in the plane of a and b): C₁₁ = 351, C₁₂ = 142, C₁₃ = 105, C₃₃ = 399, C₄₄ = 123, C₁₄ = 54.7.", "A polycrystal, by Hill's mean: bulk modulus 201 GPa, shear modulus 107 GPa, Young's modulus 273 GPa, Poisson's ratio 0.27.", "Held at PBE0's lattice and not its own, and with its atoms relaxed, r²SCAN gives a bulk modulus of 206 GPa and a shear modulus of 115 GPa."]}, "run_times": {"this_calculation": ["r²SCAN relaxation in a fixed cell for the elastic constants (10 atoms, 6×6×6 k-mesh, 3 steps): 6 s on 4 vCPUs (AMD EPYC).", "r²SCAN relaxation in a fixed cell for the elastic constants, 4 runs (10 atoms, 6×6×6 k-mesh): from 8 s (6 steps) to 12 s (8 steps) on 16 vCPUs (AMD EPYC), summing to 39 s.", "PBE0 relaxation in a fixed cell for the elastic constants, 4 runs (10 atoms, 3×3×3 k-mesh): from 6 s (4 steps) to 30 s (7 steps) on 16 vCPUs, summing to 53 s.", "r²SCAN single point for the elastic constants, 8 runs (10 atoms): from 3 s (3×3×3 k-mesh) to 6 s (6×6×6 k-mesh) on 4 vCPUs (AMD EPYC), summing to 32 s.", "Together these used 27 vCPU-minutes."]}}